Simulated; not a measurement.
{"formula": "Pr4O4Se3", "space_group": "Amm2", "property": "lattice thermal conductivity", "of": {"temperature_K": 300}, "method": {"name": "the phonons' Boltzmann equation with three-phonon, four-phonon and isotope scattering, and wave-like tunnelling between branches, on forces from r²SCAN", "program": "Our DFT code, phono3py 4.13 and FourPhonon 1.3, with our own scripts for the force constants", "known_error": "In our test of r²SCAN near 300 K on 44 crystals that are bonded in three dimensions, it lay typically 13% above single crystals' measured values and 50% above polycrystals', and one in ten was off by a factor of 2."}, "notes": ["The conductivity is a mean over directions, for the perfect lattice as it is at 0 K, whether or not that survives to this temperature.", "The force constants were fitted to the forces in 128 randomly displaced supercells, with Born charges found by perturbation theory in our DFT code with r²SCAN.", "The strongest bonds set the cubic forces' share, which says little of a loosely held atom.", "The carriers' medians are weighted by the heat that each mode carries, and that of the free path needn't be the product of the other two. These medians follow whichever modes still carry the heat, so more scattering can raise them.", "The carriers' speed along a direction is only its part that way, and the figures that name no direction are of the mean.", "Branches are counted from the lowest at each wavevector.", "The phonons' mesh has 910 wavevectors, and a listed mode's share of the heat is that of all its equivalent wavevectors together. The modes nearest Γ also stand for the longer waves that the mesh misses, so their shares, and those of the lowest frequencies, depend on the mesh.", "Tunnelling between branches is in the conductivity, and is left out of the shares of the heat and of the medians.", "The 4f levels of Pr, which scatter phonons and hold heat in a real crystal, are left out.", "An element's sites are numbered in the order in which the structure lists them.", "Wavevectors q are in the reciprocal axes of the conventional cell.", "Our tests of these vibrations against measurement had no crystal with a partly filled 4f shell in the core.", "The remaining notes are on the crystal's structure and ground state.", "Pr is calculated as trivalent, with its 4f electrons held in the core, so their moment and levels are left out. Its PAW file is pslibrary's, regenerated with an added f projector that was set by agreement with VASP.", "Pr's filled 4f level can really lie above the anions' bands, and narrow the gap greatly.", "The gap in r²SCAN is typically 20 to 30% too narrow, by our tests."], "values": {"conductivity_W_per_m_K": 5.0, "conductivity_by_axis_W_per_m_K": {"a": 5.3, "b": 6.8, "c": 2.9}, "isotopically_pure_conductivity_W_per_m_K": 5.1, "conductivity_in_100_nm_grains_W_per_m_K": 3.6, "conductivity_by_axis_within_one_100_nm_grain_W_per_m_K": {"a": 3.8, "b": 5.2, "c": 1.7}, "frequency_below_which_heat_is_carried_in_100_nm_grains_cm-1": {"50%": 72, "90%": 337}, "percent_of_heat_by_the_lowest_three_branches_in_100_nm_grains": 51, "lattice_thermal_diffusivity_mm2_per_s": 2.8, "isochoric_heat_capacity_MJ_per_m3_K": 1.77, "heat_carriers": {"median_free_path_nm": 22, "median_speed_km_per_s": 2.2, "median_lifetime_ps": 11, "percent_of_heat_capacity_that_carries_half_the_heat": 2.2}, "heat_carriers_along_the_best_direction": {"median_speed_km_per_s": 1.6, "median_lifetime_ps": 8.6, "percent_of_heat_capacity_that_carries_half_the_heat": 3.2}, "heat_carriers_along_the_worst_direction": {"median_speed_km_per_s": 1.8, "median_lifetime_ps": 25, "percent_of_heat_capacity_that_carries_half_the_heat": 0.28}, "frequency_below_which_heat_is_carried_cm-1": {"50%": 54, "90%": 172}, "percent_of_heat_by_frequency_cm-1": {"0 to 50": 47, "50 to 100": 32, "100 to 150": 9, "150 to 200": 3, "200 to 250": 0, "250 to 300": 0, "300 to 350": 2, "350 to 400": 4, "over 400": 3}, "percent_of_heat_by_branch": {"1": 21, "2": 21, "3": 20, "4": 8, "5": 5, "6": 4, "7 to 33": 21}, "modes_that_carry_the_most_heat": [{"branch": 3, "at": "q = (0, 0, 1/5)", "equivalent_wavevectors": 2, "frequency_cm-1": 23, "speed_km_per_s": 4.4, "lifetime_ps": 98, "percent_of_heat": 2.5}, {"branch": 3, "at": "q = (0, 1/13, 0)", "equivalent_wavevectors": 2, "frequency_cm-1": 33, "speed_km_per_s": 5.1, "lifetime_ps": 50, "percent_of_heat": 2.3}, {"branch": 3, "at": "q = (1/7, 0, 0)", "equivalent_wavevectors": 2, "frequency_cm-1": 27, "speed_km_per_s": 4.7, "lifetime_ps": 64, "percent_of_heat": 2.1}, {"branch": 3, "at": "q = (1/7, 0, 1/5)", "equivalent_wavevectors": 4, "frequency_cm-1": 31, "speed_km_per_s": 4.1, "lifetime_ps": 39, "percent_of_heat": 1.6}, {"branch": 2, "at": "q = (1/7, 1/13, 0)", "equivalent_wavevectors": 4, "frequency_cm-1": 25, "speed_km_per_s": 2.8, "lifetime_ps": 71, "percent_of_heat": 1.5}, {"branch": 1, "at": "q = (1/7, 0, 1/5)", "equivalent_wavevectors": 4, "frequency_cm-1": 19, "speed_km_per_s": 2.6, "lifetime_ps": 88, "percent_of_heat": 1.5}, {"branch": 2, "at": "q = (0, 1/13, 1/5)", "equivalent_wavevectors": 4, "frequency_cm-1": 21, "speed_km_per_s": 2.5, "lifetime_ps": 80, "percent_of_heat": 1.4}, {"branch": 2, "at": "q = (1/7, 0, 0)", "equivalent_wavevectors": 2, "frequency_cm-1": 15, "speed_km_per_s": 2.7, "lifetime_ps": 130, "percent_of_heat": 1.4}], "heat_capacity_weighted_anharmonic_linewidth_percent_of_frequency": 1.4, "cubic_forces_at_classical_thermal_displacements_percent_of_harmonic": 17, "four_phonon_percent_of_heat_carrying_phonons_scattering": 6, "tunnelling_percent_of_conductivity": 4}, "structure": {"cell": {"a": 8.551, "b": 4.058, "c": 13.087}, "sites": [["Pr", "2a", 0, 0, 0], ["Pr", "2b", 0.5, 0, 0.0171], ["Pr", "4c", 0.2366, 0, 0.6838], ["O", "2a", 0, 0, 0.5878], ["O", "2b", 0.5, 0, 0.6154], ["O", "4c", 0.2438, 0, 0.0878], ["Se", "2a", 0, 0, 0.3116], ["Se", "4c", 0.3549, 0, 0.3556]], "relaxed_in": "r²SCAN", "starting_structure": "a measured one from the Crystallography Open Database"}, "ground_state": {"method": "r²SCAN", "program": "our DFT code", "energy_above_hull_meV_per_atom": 0, "magnetic_order_without_4f_moments": "none"}, "notes_on_the_results": {"notes": ["The conductivity would be 7% higher without four-phonon scattering, and 2% lower in the relaxation-time approximation.", "Our own correction for the longest sound waves, which phono3py's mesh samples poorly, gives 9% of the conductivity.", "The grains' walls are taken to scatter every phonon. The conductivity in grains includes 0.20 W/(m K) of tunnelling, which was calculated again with the walls' scattering added to the modes' widths. The values by axis within one grain include tunnelling.", "Tunnelling isn't calculated again for the mean values without four-phonon scattering and with one isotope of each element, but is held at 0.20 W/(m K).", "By the fitted force constants, the lowest optical mode at Γ is 47 cm⁻¹, moving the atoms mostly along a, with 70% of its kinetic energy on Se (49% on Se2 and 21% on Se1) and 26% on Pr (15% on Pr1); and the lowest mode of the waves that double the cell, at the zone-boundary point q = (0, 0, 1), is 28 cm⁻¹, moving the atoms mostly along a, with 66% of its kinetic energy on Pr (33% on Pr3 and 24% on Pr1) and 26% on Se (18% on Se2). Under 40 cm⁻¹ the fit can be off by tens of cm⁻¹, and can hide a weak instability. A mode can be low because its atoms are heavy, so these shares needn't show which atom is held most loosely.", "A separate calculation of its harmonic spectrum, by frozen waves, found no imaginary mode at its own wavevectors."]}, "run_times": {"this_property": ["Drawing of randomly displaced supercells: 2 s on 4 vCPUs (AMD EPYC).", "Our DFT code, r²SCAN single point, 130 runs: from 12 s (55 atoms, 6 k-points) to 50 s (55 atoms, 24 k-points) on 16 vCPUs (AMD EPYC), summing to 61 min.", "Our DFT code, r²SCAN single point, 2 runs (33 atoms, 2×2×2 k-mesh): 22 s each on 4 vCPUs (AMD EPYC).", "Our DFT code, r²SCAN DFPT permittivity and Born charges with their ground state (11 atoms, 80 k-points, 2,080-point k-mesh for the field's response in a reduced basis, 7,056-point k-mesh for the sum of the electric susceptibility): 8.3 min on 16 vCPUs (AMD EPYC).", "phono3py and FourPhonon, phonon Boltzmann transport with three-phonon scattering and randomly sampled four-phonon processes, after a fit of force constants to given forces (11 atoms, 910 three-phonon q-points): 4.6 min on 16 vCPUs (AMD EPYC).", "Together these used 20 vCPU-hours."]}}